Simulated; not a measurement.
{"formula": "K2NpS3", "space_group": "C2/m", "property": "Bader charges", "method": {"name": "r²SCAN+rVV10, with Bader's analysis of the density", "program": "our DFT code", "known_error": "In our tests on over 100 crystals, our DFT code's and VASP's mean charges of an element differed by 0.01 e in the median, and by about 0.3 e at most, in perchlorates, where our DFT code's match a calculation with all the electrons."}, "notes": ["A Bader charge is not an oxidation state: in a salt it's usually smaller, and in an alloy it also counts how the atoms share the space.", "Our own script averages the atoms' charges, and gives any maximum of the density on a bond between two like atoms of a non-metal or metalloid to those atoms.", "The values leave out spin–orbit coupling.", "The remaining notes are on the crystal's structure and ground state.", "A partly filled 5f shell has several states in r²SCAN, and a calculation can end in one that is up to 0.1 eV per atom above the lowest, with another gap and another ranking of the magnetic orders.", "The ground state's moments on neptunium are the spins alone, without the orbital moments that spin–orbit coupling brings. The real moments on neptunium, and their order, may be quite different, or they may vanish.", "r²SCAN puts the filled 5f levels of neptunium too high and the empty ones too low, so the real gap may be much wider than r²SCAN's.", "With spin–orbit coupling a gap in r²SCAN+rVV10 is usually too narrow, so it needn't be nearer the real one than the gap without.", "r²SCAN+rVV10 can choose the wrong magnetic order, or give one to a crystal that really has none."], "structure": {"cell": {"a": 7.228, "b": 12.499, "c": 7.63, "beta": 108.57}, "sites": [["K", "2a", 0, 0, 0], ["K", "2d", 0, 0.5, 0.5], ["K", "4g", 0, 0.3461, 0], ["Np", "4h", 0, 0.1678, 0.5], ["S", "4i", 0.1972, 0, 0.7051], ["S", "8j", 0.242, 0.1871, 0.2909]], "relaxed_in": "r²SCAN+rVV10", "starting_structure": "a calculated one from the Alexandria database"}, "values": {"mean_charges_e": {"K": 0.8, "Np": 2.06, "S": -1.22}, "mean_basin_volumes_Å3": {"K": 21.0, "Np": 19.6, "S": 33.9}}, "ground_state": {"method": "r²SCAN+rVV10", "program": "our DFT code", "energy_above_hull_meV_per_atom": 0, "magnetic_order": "antiferromagnetic"}, "run_times": {"this_property": ["Our DFT code, r²SCAN+rVV10 single point with Bader charges (24 atoms, 60 k-points, spin-polarised): 2.8 min on 16 vCPUs (Intel Xeon)."]}}